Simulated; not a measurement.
{"formula": "La4PdPtI2", "space_group": "P2/m", "property": "relaxed structure and formation energy", "method": {"name": "r²SCAN+rVV10", "program": "our DFT code"}, "notes": ["A learned potential took the relaxation's first steps, and DFT finished it. No distortion of lower symmetry was looked for, except any that an order of spins or orbitals brings, so the crystal may be unstable against one.", "The values with spin–orbit coupling rest on a further run, with no atom moved. All the others leave it out. In our tests on six compounds, our DFT code and VASP differed by 0.01 eV per atom on average in the coupling's effect on the formation energy.", "The hull is built from a list of measured and predicted phases of these elements, in the same method. Most of those were relaxed by a learned potential and then loosely by DFT, which in a few left the potential's cell as it was.", "In our tests the cohesive energies of 22 transition metals missed by 0.4 eV per atom on average, and a compound carries its elements' errors in proportion.", "The states at the Fermi level are averaged over about 0.1 eV.", "A label such as La1 counts that element's sites, in the structure's order.", "Our list of phases has no other structure of this formula, so none was compared."], "structure": {"cell": {"a": 7.433, "b": 4.304, "c": 8.528, "beta": 106.87}, "sites": [["La", "2m", 0.2721, 0, 0.8094], ["La", "2n", 0.2337, 0.5, 0.1918], ["Pd", "1a", 0, 0, 0], ["Pt", "1e", 0.5, 0.5, 0], ["I", "1f", 0, 0.5, 0.5], ["I", "1g", 0.5, 0, 0.5]], "relaxed_in": "r²SCAN+rVV10", "before_relaxation": {"source": "a calculated one from the Alexandria database", "space_group": "P2/m", "cell": {"a": 7.457, "b": 4.363, "c": 8.596, "beta": 106.78}, "sites": [["La", "2m", 0.2708, 0, 0.8108], ["La", "2n", 0.2361, 0.5, 0.1899], ["Pd", "1a", 0, 0, 0], ["Pt", "1e", 0.5, 0.5, 0], ["I", "1f", 0, 0.5, 0.5], ["I", "1g", 0.5, 0, 0.5]]}}, "values": {"formation_energy_eV_per_atom": -1.2, "energy_above_hull_meV_per_atom": 1, "cohesive_energy_eV_per_atom": 5.0, "band_gap_eV": 0.0, "states_at_fermi_level_per_eV_per_atom": 0.88, "unenhanced_sommerfeld_coefficient_mJ_per_K2_per_mol_of_atoms": 2.07, "density_g_per_cm3": 7.07, "volume_Å3_per_atom": 32.63, "magnetic_order": "none", "formation_energy_with_spin_orbit_eV_per_atom": -1.189, "band_gap_with_spin_orbit_eV": 0.0, "states_at_fermi_level_with_spin_orbit_per_eV_per_atom": 0.92, "dimensions_of_bonding": 3, "is_polar": false, "nearest_neighbours_Å": {"La–Pt": 2.91, "La–Pd": 2.94, "La–I": 3.52}, "neighbours": {"La1": "2 Pt at 2.92 Å, 1 Pd at 2.94 Å and 3 I (1 at 3.52 and 2 at 3.55 Å)", "La2": "1 Pt at 2.91 Å, 2 Pd at 2.95 Å and 3 I (2 at 3.53 and 1 at 3.55 Å)", "Pd": "6 La (2 at 2.94 and 4 at 2.95 Å) [octahedron, angles 85 to 95°]", "Pt": "6 La (2 at 2.91 and 4 at 2.92 Å) [octahedron, angles 85 to 95°]", "I1": "6 La at 3.55 Å", "I2": "6 La (2 at 3.52 and 4 at 3.53 Å)"}, "shortest_distances_of_other_pairs_Å": {"La–La": 3.96}, "lowest_mixture_of_other_formulas": [{"formula": "La2PtI", "space_group": "R-3m", "share_of_atoms": 0.5, "formation_energy_eV_per_atom": -1.344, "structure_is_from": "Alexandria"}, {"formula": "LaI", "space_group": "P6_3/mmc", "share_of_atoms": 0.25, "formation_energy_eV_per_atom": -1.293, "structure_is_from": "the Materials Project"}, {"formula": "LaPd", "space_group": "Cmcm", "share_of_atoms": 0.25, "formation_energy_eV_per_atom": -0.822, "structure_is_from": "the Materials Project"}], "energy_above_that_mixture_meV_per_atom": 1}, "notes_on_the_results": {"notes": ["Through its 3 I, each La shares edges with 3 La, and corners with 9 La (La–I–La 74 to 180°). That count leaves out Pd and Pt.", "The formation energy is relative to double hcp La, fcc Pd (ferromagnetic in r²SCAN+rVV10, unlike the real metal; the moments lower that metal by about 10 meV per Pd atom), fcc Pt and solid I₂.", "No lower state came from starting with parallel or opposed spins. The first, coarse run had moments, which died in the relaxation."], "on_the_method": {"known_error": "On compounds with a large volume per atom in our tests, it missed measured formation enthalpies by 0.06 eV per atom and volumes by 1.7% on average. Its competing phases and elements may have used any of our builds. Put on one zero, their energies agreed within 0.13 meV per atom in nine of ten, but about one magnetic run in fifty ended in another state."}}, "run_times": {"relaxation_and_ground_state": ["The learned potential PET-MAD, first guess at the structure, which DFT may not use (8 atoms): 13 s on 4 vCPUs (AMD EPYC).", "Our DFT code, r²SCAN+rVV10 single point, 4 runs (8 atoms): from 18 s (140 k-points, light settings) to 40 s (36 k-points, spin-polarised) on 4 vCPUs (Intel Xeon), summing to 96 s.", "Our DFT code, r²SCAN+rVV10 single point, 17 runs: from 9 s (8 atoms, 140 k-points, spin-polarised, light settings) to 49 s (16 atoms, 4×4×4 k-mesh, spin-polarised, light settings) on 16 vCPUs (Intel Xeon), summing to 5.5 min.", "Our DFT code, r²SCAN+rVV10 relaxation, 2 runs (8 atoms, 144 k-points, spin-polarised, 5 steps): 28 s to 2.2 min each on 16 vCPUs (Intel Xeon).", "Our DFT code, r²SCAN+rVV10 single point with band energies (8 atoms, 168 k-points, bands at 261 k-points): 17 s on 16 vCPUs (Intel Xeon).", "Our DFT code, r²SCAN+rVV10 single point with density of states (8 atoms, 72 k-points, 576-point k-mesh for the density of states): 17 s on 16 vCPUs (Intel Xeon).", "Our DFT code, r²SCAN+rVV10+SOC single point with density of states (8 atoms, 72 k-points, 576-point k-mesh for the density of states): 55 s on 16 vCPUs (Intel Xeon).", "Together these used 2.7 vCPU-hours."]}}